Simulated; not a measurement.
{"formula": "CsRbBi2O4", "space_group": "C2", "property": "spin–orbit splittings at the band edges", "method": {"name": "r²SCAN with spin–orbit coupling", "program": "dft", "known_error": "In our tests on 11 semiconductors with no atom heavier than tellurium, r²SCAN's split-off energies were typically 5% under the measured ones (in Carrier and Wei, arXiv:cond-mat/0403409), while its gaps are usually too narrow, and its spin splittings have had only one test against measurement (Sakano et al., arXiv:1205.3005)."}, "notes": ["The bands, and so the gap, were made self-consistent with spin–orbit coupling, with no atom moved.", "Coordinates of k are in the reciprocal axes of the conventional cell."], "structure": {"cell": {"a": 8.221, "b": 8.997, "c": 5.979, "beta": 123.27}, "sites": [["Cs", "2a", 0, 0, 0], ["Rb", "2b", 0, 0.2758, 0.5], ["Bi", "2a", 0, 0.5484, 0], ["Bi", "2b", 0, 0.731, 0.5], ["O", "4c", 0.1772, 0.5845, 0.4588], ["O", "4c", 0.1791, 0.6956, 0.9634]], "relaxed_in": "r²SCAN", "starting_structure": "a calculated one from the Open Quantum Materials Database"}, "values": {"r²SCAN_gap_without_the_coupling_eV": 2.62, "r²SCAN_gap_with_the_coupling_eV": 2.52, "valence_top_at": "zone-boundary point k = (0, 1, 0)", "conduction_bottom_at": "near k = (0.03, 1, 0.08)", "valence_spin_splitting_meV": 0, "valence_spin_splitting_coefficient_α_eV_Å": "under 0.05", "conduction_spin_splitting_meV": 24}, "ground_state": {"method": "r²SCAN", "program": "dft", "energy_above_hull_meV_per_atom": 8, "magnetic_order": "none"}, "notes_on_the_results": {"notes": ["Without the coupling, neither edge is a threefold level that lies clear of the other bands, so no split-off energy is given.", "Spins at the valence edge: the band's two branches lie within 1 meV of each other. Near the zone-boundary point k = (0, 1, 0) they have no splitting that is linear in k, or one with a coefficient under 0.05 eV Å. The fit gives about 0.035, which is too small to be resolved here.", "Spins at the conduction edge: the band's two branches lie 24 meV apart. The edge lies 0.121 Å⁻¹ from the zone-boundary point k = (0, 1, 0), where time reversal makes them meet, and 16 meV lower than the band there. The mean of the two branches is lower at the edge too, and without the coupling the edge already lies 0.12 Å⁻¹ from that point. So it has been moved by something besides the splitting, and no linear coefficient describes it. Close to that point the band's branches part by 2αk, with α of 0.13 eV Å roughly along [1 0 3], 0.06 along [0 1 0], and next to nothing at right angles to both, which doesn't count as the edge's.", "The remaining notes are on the crystal's structure and ground state.", "Without spin–orbit coupling, a wide gap in r²SCAN of an oxide of Bi is typically within about 10% of the measured edge of absorption."]}, "run_times": {"this_property": ["r²SCAN+SOC single point with band energies (8 atoms, 60 k-points, with a search for the band edges over many further k-points): 29 s on 16 vCPUs (Intel Xeon)."]}}